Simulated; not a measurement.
{"material": "amorphous Ta₅₇Nb₄₃ oxide", "family": "optical oxide films and glasses", "design": {"base": "Ta", "second": "Nb", "second_percent": 43, "third": null, "third_percent": 0, "fourth": null, "fourth_percent": 0}, "nominal_atomic_percent": {"Nb": 12.29, "O": 71.43, "Ta": 16.29}, "method": "One cell of this glass, which learned potentials quenched from the melt and DFT then relaxed. One cell's values scatter about the glass's. Springs kept the hot anions from pairing. So fast a quench leaves more disorder than a real glass has, and the composition may really crystallise or unmix. VASP then calculated the cells in r²SCAN+rVV10 at one k-point, without spin. A cell counts as relaxed if no force is over 0.15 eV/Å. A learned potential proposes how the ions follow a strain or a field, and directions in which it slides are pinned. That can leave one cell's modulus a fifth too high. The moduli are Voigt's averages, an upper bound. Neighbours are counted within 1.32 times the cation's usual distance to its three nearest anions, and their means are over the cations. The mean bond length averages each kind of bond's median. The formation energy is from the elements' crystals and molecules, whose runs had their own cutoff and k-meshes, with no correction. The electrons' responses are plain r²SCAN's. The spectrum is of independent electrons on a finer mesh, with the empty bands raised by HSE06's shift. Tauc's line is fitted where α is 30,000 to 200,000 per cm, and no gap is given where it ends well below the cells' lowest transitions. The index is at 633 nm, from ε∞ in a finite field, with that spectrum's dispersion.", "check_against_measurements": {"summary": "Against measurements on dense films and bulk glasses of oxides and oxynitrides, this method's mean error, and its root-mean-square error in a change, were: density 1% low and 5% (45 cases); Young's modulus 18% low and 21% (29 cases); index 1% high and 3% (34 cases); dielectric constant κ 3% low and 37% (76 cases); Tauc gap 13% low and 23% (31 cases, and 1 with no value). Over amorphous materials of all sorts, they were 1% high and 2% for 50 bond lengths, and 1% high and 13% for 53 coordination numbers. No formation energy or thermal conductivity was compared.", "properties": {"density": {"bar": "met", "least_change_taken_as_resolved": "12%"}, "Young's modulus": {"bar": "missed, with an error in a change of 21% (23% among films), against a bar of 11% and 64% for predicting no change", "least_change_taken_as_resolved": "26%"}, "refractive index": {"bar": "missed, with an error in a change of 4.1% among films, against a bar of 3.5% and 19% for predicting no change", "least_change_taken_as_resolved": "7%"}, "dielectric constant κ": {"bar": "missed, with an error in a change of 37% (45% among films), against a bar of 15% and 90% for predicting no change", "least_change_taken_as_resolved": "57%"}, "Tauc gap": {"bar": "missed, with an error in a change of 23%, against a bar of 9% and 39% for predicting no change", "least_change_taken_as_resolved": "26%"}, "mean bond length": {"bar": "missed, with an error in a change of 2.7% among films, against a bar of 2% and 22% for predicting no change", "least_change_taken_as_resolved": "4%"}, "mean coordination number": {"bar": "missed, with an error in a change of 13% (15% among films), against a bar of 10% and 69% for predicting no change", "least_change_taken_as_resolved": "17%"}}}, "atoms_in_the_cell": {"Nb": 12, "O": 70, "Ta": 16}, "density_g_per_cm3": 5.681, "youngs_modulus_gpa": 65.056, "mean_coordination": 5.536, "mean_bond_length_angstrom": 1.96, "formation_energy_ev_per_atom": -2.916, "bulk_modulus_gpa": 46.232, "shear_modulus_gpa": 25.704, "failures": [], "structure_from_the_learned_potential": {"cubic_cell_side_angstrom": 11.547, "positions_angstrom": {"Nb": [[1.671, 6.92, 3.219], [2.119, 2.035, 6.812], [4.375, 6.304, 10.238], [5.413, 6.545, 2.36], [3.305, 0.347, 9.983], [8.293, 1.258, 5.546], [5.283, 3.274, 6.065], [8.868, 9.137, 9.738], [2.087, 0.765, 1.784], [6.669, 3.569, 9.37], [5.699, 9.411, 11.351], [8.653, 4.764, 6.439]], "O": [[8.978, 9.544, 7.931], [9.198, 5.763, 0.304], [9.702, 5.415, 7.911], [5.046, 8.132, 10.082], [7.134, 6.468, 2.97], [9.959, 10.441, 10.57], [0.364, 0.58, 0.599], [0.859, 6.442, 1.607], [8.966, 3.445, 2.162], [11.542, 10.365, 7.455], [7.912, 3.687, 8.07], [8.786, 9.044, 5.207], [2.505, 4.187, 1.232], [6.873, 5.828, 9.372], [10.413, 4.878, 5.388], [2.435, 0.239, 8.05], [5.012, 8.546, 1.331], [7.061, 10.59, 0.635], [2.107, 4.209, 10.262], [4.03, 1.394, 6.403], [0.588, 0.432, 3.07], [6.666, 4.476, 5.921], [5.09, 4.693, 2.33], [0.157, 5.867, 10.206], [0.827, 2.893, 5.725], [8.284, 6.39, 5.601], [3.873, 10.286, 4.946], [11.345, 3.974, 0.584], [3.193, 3.7, 6.836], [7.634, 8.173, 10.992], [0.91, 8.035, 8.745], [2.747, 1.161, 0.063], [7.615, 4.026, 11.048], [9.343, 11.396, 1.802], [7.919, 0.422, 3.909], [1.777, 0.32, 5.707], [5.713, 10.681, 2.973], [1.601, 2.66, 8.425], [1.904, 10.473, 10.08], [6.64, 1.623, 9.348], [3.85, 2.061, 9.479], [9.488, 1.973, 11.249], [10.101, 7.107, 3.42], [4.315, 3.561, 4.516], [4.733, 11.281, 8.666], [3.407, 6.185, 2.997], [5.936, 6.288, 0.424], [0.825, 5.388, 7.387], [7.074, 10.196, 9.57], [6.463, 1.839, 5.765], [2.958, 6.464, 11.339], [4.524, 10.777, 11.089], [3.029, 9.423, 7.341], [8.877, 2.985, 5.584], [1.7, 4.596, 3.855], [11.486, 9.617, 4.892], [5.886, 10.794, 6.688], [9.783, 7.592, 9.54], [7.987, 8.98, 2.767], [1.018, 6.706, 4.957], [4.852, 4.369, 10.296], [3.565, 5.838, 8.657], [3.093, 10.855, 2.138], [8.172, 0.504, 7.305], [2.881, 2.12, 2.765], [5.259, 3.67, 8.011], [2.389, 8.61, 3.122], [10.698, 7.621, 6.869], [5.054, 7.949, 3.74], [10.175, 0.45, 5.494]], "Ta": [[7.542, 10.701, 2.473], [7.57, 6.205, 11.029], [10.164, 0.346, 0.257], [10.199, 9.263, 6.416], [8.522, 7.5, 4.021], [1.237, 5.137, 0.146], [4.185, 9.555, 3.277], [0.65, 4.854, 5.566], [0.241, 11.428, 4.784], [6.658, 11.536, 8.347], [3.31, 4.053, 2.925], [11.232, 6.46, 8.522], [3.303, 3.829, 8.891], [9.426, 3.806, 0.54], [3.995, 11.033, 6.72], [1.508, 9.753, 8.384]]}}, "structure_relaxed_by_dft": {"cubic_cell_side_angstrom": 11.446, "positions_angstrom": {"Nb": [[1.743, 6.743, 3.352], [2.033, 1.935, 6.758], [4.39, 6.344, 10.146], [5.459, 6.392, 2.227], [3.274, 0.471, 9.839], [8.374, 1.114, 5.58], [5.394, 3.178, 6.0], [8.648, 9.211, 9.639], [2.143, 0.718, 1.697], [6.435, 3.716, 9.235], [5.621, 9.454, 11.226], [8.714, 4.665, 6.361]], "O": [[9.081, 9.282, 7.883], [8.951, 5.782, 0.544], [9.599, 5.3, 7.97], [4.886, 8.225, 9.964], [7.152, 6.285, 2.908], [9.868, 10.364, 10.489], [0.406, 0.631, 0.565], [0.885, 6.367, 1.737], [8.678, 3.363, 2.179], [0.028, 10.319, 7.247], [7.644, 3.867, 7.872], [8.723, 8.915, 5.157], [2.409, 4.044, 1.265], [6.515, 5.908, 9.271], [10.57, 4.713, 5.632], [2.291, 0.256, 7.977], [4.915, 8.577, 1.268], [7.028, 10.635, 0.642], [1.94, 4.236, 10.171], [3.964, 1.446, 6.354], [0.692, 0.335, 3.022], [6.789, 4.22, 5.529], [5.1, 4.53, 2.164], [0.041, 5.963, 10.32], [0.778, 2.571, 5.539], [8.29, 6.267, 5.53], [3.847, 10.054, 4.871], [11.153, 3.982, 0.692], [2.726, 3.876, 6.622], [7.391, 8.316, 10.933], [0.608, 8.125, 8.867], [2.792, 1.318, 0.02], [7.659, 4.143, 10.703], [9.335, 11.347, 1.892], [7.757, 0.47, 3.959], [1.97, 0.143, 5.632], [5.695, 10.592, 2.981], [1.363, 2.691, 8.278], [1.928, 10.476, 10.055], [6.459, 1.788, 9.128], [3.668, 2.183, 9.141], [9.366, 1.989, 11.183], [10.123, 6.993, 3.456], [4.361, 3.421, 4.483], [4.636, 11.243, 8.502], [3.481, 6.033, 2.989], [6.0, 6.333, 0.34], [0.869, 5.345, 7.637], [7.042, 10.292, 9.33], [6.56, 1.659, 6.35], [3.026, 6.353, 11.343], [4.571, 10.929, 10.943], [2.929, 9.308, 7.354], [8.936, 2.836, 5.612], [1.783, 4.478, 3.906], [0.032, 9.42, 4.759], [5.755, 10.674, 6.504], [9.168, 7.314, 9.635], [7.977, 8.879, 2.682], [1.233, 6.51, 5.166], [4.694, 4.319, 10.114], [3.434, 5.94, 8.612], [3.106, 10.656, 1.975], [8.316, 0.177, 7.264], [2.981, 1.986, 2.753], [5.0, 3.891, 7.711], [2.419, 8.427, 3.17], [10.676, 7.422, 6.794], [5.127, 7.806, 3.605], [10.16, 0.338, 5.358]], "Ta": [[7.521, 10.634, 2.459], [7.694, 6.351, 10.71], [10.085, 0.381, 0.288], [10.208, 9.071, 6.291], [8.493, 7.382, 3.927], [1.173, 5.117, 0.258], [4.206, 9.398, 3.168], [0.967, 4.66, 5.732], [0.375, 11.236, 4.731], [6.538, 0.203, 8.009], [3.373, 3.922, 2.883], [11.058, 6.393, 8.557], [3.019, 3.975, 8.706], [9.235, 3.819, 0.604], [3.847, 10.909, 6.594], [1.43, 9.718, 8.388]]}}, "run_times": ["melt and quench on the learned potential PET-MAD-S 1.6 (with VASP's single points, to correct its pressure), 3 runs (98 atoms): 5,675 to 9,633 s each on 4 vCPUs (AMD EPYC).", "r²SCAN+rVV10 relaxation in VASP, 6 runs (98 atoms): 433 to 1,427 s each on 16 vCPUs (AMD EPYC, Intel Xeon).", "r²SCAN response to a field in VASP, 4 runs (98 atoms): 1,511 to 3,569 s each on 16 vCPUs (AMD EPYC, Intel Xeon).", "r²SCAN response to a field in VASP (again, by damped steps, as the Born charges had missed their sum rule), 2 runs (98 atoms): 3,010 to 7,017 s each on 16 vCPUs (AMD EPYC, Intel Xeon).", "r²SCAN+rVV10 force constants in VASP, 4 runs (98 atoms): 522 to 755 s each on 16 vCPUs (AMD EPYC, Intel Xeon).", "r²SCAN+rVV10 elastic constants in VASP, 6 runs (98 atoms): 899 to 1,463 s each on 16 vCPUs (AMD EPYC, Intel Xeon).", "HSE06 levels in VASP, 4 runs (98 atoms): 209 to 426 s each on 16 vCPUs (AMD EPYC, Intel Xeon).", "r²SCAN optical spectrum in VASP, 4 runs (98 atoms): 503 to 1,231 s each on 16 vCPUs (AMD EPYC, Intel Xeon).", "melt and quench on the learned potential PET-MAD-S 1.6, 3 runs (98 atoms): 8,125 to 10,199 s each on 4 vCPUs (AMD EPYC)."]}